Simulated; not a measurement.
{"formula": "Cs2KScCl6", "space_group": "Fm-3m", "property": "effective masses", "method": {"name": "r²SCAN+rVV10 without spin–orbit coupling or phonons, as the bare bands' conductivity masses, averaged over each edge's carriers at 300 K", "program": "The DFT code and BoltzTraP2 26.3.1"}, "notes": ["The distance to the next band is the least at one k-point, among the states within 0.1 eV of the edge.", "Spin–orbit coupling splits a degenerate valence top, and in our tests on nine cubic crystals made the holes' density-of-states mass 1.8 times lighter.", "The remaining notes are on the crystal's structure and ground state.", "The gap of a halide in r²SCAN+rVV10 is typically 25 to 35% too narrow, by our tests."], "caution": "Some of these results are doubtful; see the notes after them.", "structure": {"cell": {"a": 10.805}, "sites": [["Cs", "8c", 0.25, 0.25, 0.25], ["K", "4a", 0, 0, 0], ["Sc", "4b", 0.5, 0.5, 0.5], ["Cl", "24e", 0.2708, 0, 0]], "relaxed_in": "r²SCAN+rVV10", "starting_structure": "a calculated one from the Materials Project"}, "values": {"electron_mass_mₑ": 3.4, "electron_density_of_states_mass_mₑ": 11, "effective_density_of_conduction_states_at_300_K_per_cm3": 8.8e+20, "conduction_bottom_at": "X", "distance_to_the_next_conduction_band_eV": 0.0, "hole_mass_mₑ": 3.0, "hole_density_of_states_mass_mₑ": 10, "effective_density_of_valence_states_at_300_K_per_cm3": 8.5e+20, "valence_top_at": "Γ", "distance_to_the_next_valence_band_eV": 0.0}, "ground_state": {"method": "r²SCAN+rVV10", "program": "dft", "energy_above_hull_meV_per_atom": 0, "magnetic_order": "none"}, "notes_on_the_results": {"notes": ["Three bands meet at the valence top."], "on_the_method": {"known_error": "We have no test on bands as narrow as its electrons' and holes', whose masses depend strongly on the functional, and whose real carriers often hop as small polarons."}}, "run_times": {"this_property": ["r²SCAN+rVV10 single point with band energies, 3 runs (10 atoms, 3×3×3 k-mesh): from 6 s (bands at 3 k-points) to 9 s (bands at 1 k-point) on 4 vCPUs (AMD EPYC), summing to 24 s.", "r²SCAN+rVV10 single point with band energies, 4 runs (10 atoms, 3×3×3 k-mesh): from 6 s (bands at 80 k-points) to 15 s (bands at 320 k-points) on 16 vCPUs (AMD EPYC), summing to 40 s.", "BoltzTraP2, band interpolation and Boltzmann transport (10 atoms, 9 bands, 141 irreducible k-points): 9 s on 4 vCPUs (Intel Xeon).", "Together these used 13 vCPU-minutes."]}}